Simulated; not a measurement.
{"title": "Ligand's swap with surface hydrogen, on Ge(100)-(2×1), with one H on each dimer atom: HfCl₄ swaps Cl for the hydrogen of Ge–H", "sort": "ligand's swap with surface hydrogen", "process": "Steps of this sort occur in area-selective deposition. These molecules and this surface are one of many combinations that were calculated for comparison, and need not be a working process.", "equation": "Ge–H* + HfCl₄ → Ge–Cl* + HfHCl₃", "notation": "A star marks what is bound to the surface.", "surface": "Ge(100)-(2×1), with one H on each dimer atom", "molecules": ["HfCl₄, hafnium tetrachloride"], "series": [{"series": "on several surfaces: HfCl₄ swaps Cl for the hydrogen of X–H", "what_changes": "the surface", "here": "Ge(100)-(2×1), with one H on each dimer atom"}, {"series": "on Ge(100)-(2×1), with one H on each dimer atom: MCl₄ swaps Cl for the hydrogen of Ge–H", "what_changes": "the central atom M", "here": "Hf"}, {"series": "on Ge(100)-(2×1), with one H on each dimer atom: HfL₄ swaps L for the hydrogen of Ge–H", "what_changes": "the ligand L", "here": "Cl"}], "method": {"slab": "The slab was cut from the bulk crystal, with 7 atomic layers and an H-capped back. The lowest 2 layers and their H are held. The cell has r²SCAN+rVV10's own lattice constants. For this record DFT relaxed all but the 32 held atoms of the slab's 80 (Ge₅₆H₂₄), in a periodic cell of 11.31 by 11.31 Å at 90° (1.28 nm²) that is 27.5 Å high.", "dft": "Plane-wave PAW DFT in our DFT code, with a cutoff of 510 eV (around which the plane waves fade out), a 2×2 mesh of k-points shifted from Γ by 0.5 and 0.5 of a step, Gaussian smearing of 0.01 eV and a dipole correction. Each gas is one molecule in a box, at the same cutoff. Structures were converged on r²SCAN+rVV10's own forces, to 0.03 eV/Å unless a doubt says otherwise, by our optimiser, in which a learned potential only chooses the next point. Each energy is then a single point with a search for lower electronic states, magnetic ones included. The values in HSE06-D3(BJ), rev-vdW-DF2, RPBE and ωB97M-V are such single points on r²SCAN+rVV10's structures, and not those methods' own minima or saddles. RPBE has no dispersion term, so can put a state that dispersion binds, as it does a large adsorbed molecule, far too high.", "search": "Paths were searched with the potential PET-MAD (PET-MAD-S 1.6, learned from r²SCAN without spin), with D3(BJ) added. From 2 choices of reacting atoms it relaxed 216 poses with the bonds half made, tried to climb from 28 of them to saddles, and drove the bonds from 20 other starts, and found 46 paths, repeats included. A second learned potential made 152 further searches for saddles and relaxed 200 poses of the adsorbed gas. The path that is given began as the second potential's proposal. 5 of the lowest paths were then tried in DFT. The record gives one that runs downhill from the gas if there is one, and otherwise the lowest, preferring those without side reactions. Each saddle has a negative curvature in DFT, and was followed down on both sides. A lower path, or another reaction altogether, may exist. Any barrier between the gas and the path's start wasn't searched for in DFT.", "zero_point_terms": "They are harmonic, from the vibrations of 11 atoms at and around the reacting bonds, with all the others held. Each is for r²SCAN+rVV10's own states, and needn't suit a method whose value is between others.", "warnings": "The optimiser's points go through the program's interface for dynamics, which can warn of a trajectory's energy whenever the search jumps to an unrelated structure. A real change of electronic state at a given structure shows against its single point, and is then listed as a doubt."}, "known_errors": ["This sort of step hasn't been checked against measurements. Where 17 of our saddles' energies from the gas were set against experiments, mostly for small molecules on silicon and metals, r²SCAN+rVV10 was off by 0.38 eV on average (70% of their mean size), and too low in 16. On the same structures the error was 0.30 eV (55%) in rev-vdW-DF2, 0.28 eV (51%) in RPBE.", "In 97 random steps of this kind, searched with one potential, a second search with twice the tries found a path more than 0.1 eV lower, or one with no barrier, in 16, where barriers averaged 0.9 eV. Three slower ones hadn't ended, and neither search can find a mechanism that wasn't among its routes.", "On our structures, mostly of non-metals, VASP's single points repeated 133 of r²SCAN+rVV10's barriers to 0.008 eV on average (1% of their mean size), and 159 reaction energies to 0.012 eV (1%). A finer k-mesh moved such values by under 0.01 eV on average (under 1%), and by 0.17 eV at most.", "Energies are electronic ones, extrapolated to no smearing, with no zero-point, thermal or entropy terms and no spin–orbit coupling. They hold for this slab and coverage, and the slab's size wasn't varied for this case."], "reacting_bonds": {"site_and_mechanism": "at a GeH bonded to three Ge", "bonds_to_form": ["Ge50–Cl82", "Hf81–H74"], "bonds_to_break": ["Ge50–H74"], "bonds_free_to_break_or_stay": ["Hf81–Cl82"]}, "outcome": "One saddle was found on the path. The path's largest rise is from the adsorbed complex to the products apart.", "values": [{"quantity": "barrier", "definition": "The energy of the saddle less that of the adsorbed complex. The path itself starts 0.05 eV above the latter, and no barrier between those two was calculated.", "eV": {"r²SCAN+rVV10": 1.24, "HSE06-D3(BJ)": 1.23, "rev-vdW-DF2": 1.1, "RPBE": 0.96, "ωB97M-V": 1.36}, "agreement": "The slab's 4 methods with dispersion span 0.26 eV, or 21% of r²SCAN+rVV10's value.", "zero_point_term_to_add_eV": {"r²SCAN+rVV10": -0.02}}, {"quantity": "saddle's energy from the gas", "definition": "The energy of the saddle less that of the reactants apart. It's negative where the saddle lies below the gas's level.", "eV": {"r²SCAN+rVV10": 0.68, "HSE06-D3(BJ)": 0.44, "rev-vdW-DF2": 0.64, "RPBE": 1.47, "ωB97M-V": 0.69}, "agreement": "The slab's 4 methods with dispersion agree on the sign, and span 0.25 eV, or 37% of r²SCAN+rVV10's value. RPBE, without dispersion, has the same sign as r²SCAN+rVV10.", "zero_point_term_to_add_eV": {"r²SCAN+rVV10": -0.01}}, {"quantity": "reverse barrier", "definition": "The energy of the saddle less that of the path's end.", "eV": {"r²SCAN+rVV10": 0.14, "HSE06-D3(BJ)": 0.16, "rev-vdW-DF2": 0.09, "RPBE": 0.06, "ωB97M-V": 0.27}, "agreement": "The slab's 4 methods with dispersion span 0.18 eV, or 129% of r²SCAN+rVV10's value.", "zero_point_term_to_add_eV": {"r²SCAN+rVV10": -0.01}}, {"quantity": "largest rise", "definition": "Each method's own largest rise from one state to a later one, between the reactants and the products, among the states that it calculated. In r²SCAN+rVV10 it's from the adsorbed complex to the products apart.", "eV": {"r²SCAN+rVV10": 1.9, "HSE06-D3(BJ)": 2.03, "rev-vdW-DF2": 1.69, "RPBE": 1.47, "ωB97M-V": 1.93}, "agreement": "The slab's 4 methods with dispersion span 0.34 eV, or 18% of r²SCAN+rVV10's value.", "zero_point_term_to_add_eV": {"r²SCAN+rVV10": -0.04}}, {"quantity": "adsorption energy", "definition": "The energy of the adsorbed complex less that of the reactants apart. It's negative where the gas binds, before it reacts. Only places near the reacting sites were searched.", "eV": {"r²SCAN+rVV10": -0.56, "HSE06-D3(BJ)": -0.79, "rev-vdW-DF2": -0.46, "RPBE": 0.51, "ωB97M-V": -0.67}, "agreement": "The slab's 4 methods with dispersion agree on the sign, and span 0.33 eV, or 59% of r²SCAN+rVV10's value. RPBE, without dispersion, has the opposite sign to r²SCAN+rVV10.", "zero_point_term_to_add_eV": {"r²SCAN+rVV10": 0.01}}, {"quantity": "reaction energy", "definition": "The energy of the products apart less that of the reactants apart. It's negative where the step releases energy. The surface after was relaxed from this path's end, and may not be in its lowest form.", "eV": {"r²SCAN+rVV10": 1.34, "HSE06-D3(BJ)": 1.23, "rev-vdW-DF2": 1.23, "RPBE": 1.26, "ωB97M-V": 1.25}, "agreement": "The slab's 4 methods with dispersion agree on the sign, and span 0.11 eV, or 8% of r²SCAN+rVV10's value. RPBE, without dispersion, has the same sign as r²SCAN+rVV10.", "zero_point_term_to_add_eV": {"r²SCAN+rVV10": -0.03}}, {"quantity": "reaction energy before anything leaves", "definition": "The energy of the path's end less that of the reactants apart.", "eV": {"r²SCAN+rVV10": 0.54, "HSE06-D3(BJ)": 0.28, "rev-vdW-DF2": 0.55, "RPBE": 1.42, "ωB97M-V": 0.42}, "agreement": "The slab's 4 methods with dispersion agree on the sign, and span 0.27 eV, or 50% of r²SCAN+rVV10's value. RPBE, without dispersion, has the same sign as r²SCAN+rVV10.", "zero_point_term_to_add_eV": {"r²SCAN+rVV10": 0.0}}, {"quantity": "desorption energy of what leaves", "definition": "The energy of the products apart less that of the path's end. It includes the surface's relaxation afterwards, and no barrier to it was searched for.", "eV": {"r²SCAN+rVV10": 0.8, "HSE06-D3(BJ)": 0.95, "rev-vdW-DF2": 0.68, "RPBE": -0.16, "ωB97M-V": 0.84}, "agreement": "The slab's 4 methods with dispersion agree on the sign, and span 0.27 eV, or 34% of r²SCAN+rVV10's value. RPBE, without dispersion, has the opposite sign to r²SCAN+rVV10.", "zero_point_term_to_add_eV": {"r²SCAN+rVV10": -0.03}}], "rate_constants": {"about": "log₁₀ of rates in s⁻¹ over one saddle at one site, by harmonic transition-state theory. Each takes its method's energies, and r²SCAN+rVV10's quantum vibrations of the atoms that the zero-point terms cover, with those under 50 cm⁻¹ raised to that. The spread is that of the methods with dispersion. It isn't the whole error, since tunnelling, other paths, anharmonic motion and the other atoms' entropy are left out. None is given where a barrier is too low for the theory, or from a molecule that the method binds by under 3kT. They haven't been checked against measurements, and aren't rates of growth or etching.", "tables": [{"of": "From the gas over the saddle. It's for a free site and an ideal gas at 1 Torr, and holds while adsorbed molecules mostly desorb again. None is given where they would mostly fill the site. The products lie above this saddle, so the whole step can be far slower.", "rates": [{"celsius": 100, "log10_per_second": {"r²SCAN+rVV10": -9.1, "HSE06-D3(BJ)": -5.9, "rev-vdW-DF2": -8.5, "RPBE": -19.8, "ωB97M-V": -9.2}, "spread_in_decades": 3.3}, {"celsius": 200, "log10_per_second": {"r²SCAN+rVV10": -7.0, "HSE06-D3(BJ)": -4.5, "rev-vdW-DF2": -6.5, "RPBE": -15.5, "ωB97M-V": -7.1}, "spread_in_decades": 2.6}, {"celsius": 300, "log10_per_second": {"r²SCAN+rVV10": -5.6, "HSE06-D3(BJ)": -3.5, "rev-vdW-DF2": -5.2, "RPBE": -12.6, "ωB97M-V": -5.7}, "spread_in_decades": 2.2}, {"celsius": 400, "log10_per_second": {"r²SCAN+rVV10": -4.6, "HSE06-D3(BJ)": -2.8, "rev-vdW-DF2": -4.3, "RPBE": -10.6, "ωB97M-V": -4.7}, "spread_in_decades": 1.9}]}, {"of": "From the adsorbed complex over the saddle. The molecule can desorb instead, so this doesn't rank gases by how readily they react. The products lie above this saddle, so the whole step can be far slower.", "rates": [{"celsius": 100, "log10_per_second": {"r²SCAN+rVV10": -4.2, "HSE06-D3(BJ)": -4.2, "rev-vdW-DF2": -2.4, "RPBE": null, "ωB97M-V": -5.9}, "spread_in_decades": 3.5}, {"celsius": 200, "log10_per_second": {"r²SCAN+rVV10": -0.7, "HSE06-D3(BJ)": -0.7, "rev-vdW-DF2": 0.7, "RPBE": null, "ωB97M-V": -2.1}, "spread_in_decades": 2.8}, {"celsius": 300, "log10_per_second": {"r²SCAN+rVV10": 1.6, "HSE06-D3(BJ)": 1.6, "rev-vdW-DF2": 2.7, "RPBE": null, "ωB97M-V": 0.4}, "spread_in_decades": 2.3}, {"celsius": 400, "log10_per_second": {"r²SCAN+rVV10": 3.2, "HSE06-D3(BJ)": 3.2, "rev-vdW-DF2": 4.2, "RPBE": null, "ωB97M-V": 2.2}, "spread_in_decades": 2.0}]}, {"of": "Backwards from the path's end over the saddle. The molecule can desorb instead, so this doesn't rank gases by how readily they react.", "rates": [{"celsius": 100, "log10_per_second": {"r²SCAN+rVV10": 10.6, "HSE06-D3(BJ)": 10.3, "rev-vdW-DF2": 11.3, "RPBE": null, "ωB97M-V": 8.8}, "spread_in_decades": 2.5}, {"celsius": 200, "log10_per_second": {"r²SCAN+rVV10": 11.0, "HSE06-D3(BJ)": 10.8, "rev-vdW-DF2": 11.6, "RPBE": null, "ωB97M-V": 9.6}, "spread_in_decades": 2.0}, {"celsius": 300, "log10_per_second": {"r²SCAN+rVV10": 11.3, "HSE06-D3(BJ)": 11.1, "rev-vdW-DF2": 11.7, "RPBE": null, "ωB97M-V": 10.1}, "spread_in_decades": 1.6}, {"celsius": 400, "log10_per_second": {"r²SCAN+rVV10": 11.4, "HSE06-D3(BJ)": 11.3, "rev-vdW-DF2": 11.9, "RPBE": null, "ωB97M-V": 10.5}, "spread_in_decades": 1.4}]}]}, "notes": ["A separate search over sites and conformers found no product of this equation alone that lies more than 0.05 eV below this path's."], "states": {"about": "All of these are r²SCAN+rVV10's, unless a key names another method. An atom's number is its place in the cell, and a bonded neighbour is any atom within about 1.3 times the sum of the covalent radii, which at a saddle can be a mere contact. Energies count from the surface before the step, with any arriving gas far away. An imaginary wavenumber is from DFT's curvature along a direction that the optimiser's model gave, so its size is a lower limit. Stiff vibrations are the harmonic ones above 1300 cm⁻¹, of the atoms around the reacting bonds alone. Bader's charges are left out where their basins were doubtful, and on a slab with covalent bonds between like atoms, where their signs can mislead. Löwdin's are on another scale, and are too positive by the electrons that their orbitals miss, as their mean shows. A slab's gap and edges are those of the whole thin slab at its k-points, surface states and underside included, so they aren't the material's own. Those points omit Γ, so they can overstate even the slab's gap, and serve only to compare states. Where a molecule has no bound empty level, its LUMO is a state of its box. The dipole is the whole cell's, and is positive where its positive end is on top.", "in_order": [{"state": "the surface before the step", "is": "a minimum", "lengths_Å": {"Ge50–H74": 1.54}, "stiff_vibrations_per_cm": [2048, 2056], "bonded_neighbours_Å": {"Ge50": "H74 1.54, Ge42 2.45, Ge47 2.45, Ge53 2.50", "H74": "Ge50 1.54"}, "loewdin_charges_e": {"Ge50": 0.1, "H74": -0.02, "mean of all atoms": 0.03}, "gap_eV": {"r²SCAN+rVV10": 1.39, "HSE06-D3(BJ)": 1.79}, "band_edges_from_the_vacuum_eV": {"r²SCAN+rVV10": {"highest_filled": -4.93, "lowest_empty": -3.54}, "HSE06-D3(BJ)": {"highest_filled": -5.11, "lowest_empty": -3.32}}, "dipole_e_Å": -0.01}, {"state": "the arriving gas", "is": "a molecule of HfCl₄", "lengths_Å": {"Hf81–Cl82": 2.3}, "bonded_neighbours_Å": {"Hf81": "Cl85 2.30, Cl82 2.30, Cl84 2.30, Cl83 2.30", "Cl82": "Hf81 2.30"}, "loewdin_charges_e": {"Hf81": 1.18, "Cl82": -0.25, "mean of all atoms": 0.04}, "homo_lumo_gap_eV": {"r²SCAN+rVV10": 5.88, "HSE06-D3(BJ)": 6.82}}, {"state": "the adsorbed complex", "is": "a minimum off the path, the lowest that was found with the gas whole, which may lie at another site", "energy_eV": -0.56, "lengths_Å": {"Hf81–Cl82": 2.33, "Hf81–H74": 2.3, "Hf81–Ge50": 3.77}, "stiff_vibrations_per_cm": [1891, 2061], "bonded_neighbours_Å": {"Ge50": "H74 1.57, Ge47 2.44, Ge42 2.44, Ge53 2.50", "H74": "Ge50 1.57, Hf81 2.30", "Hf81": "H74 2.30, Cl84 2.31, Cl85 2.31, Cl83 2.33, Cl82 2.33", "Cl82": "Hf81 2.33"}, "loewdin_charges_e": {"Ge50": 0.14, "H74": -0.12, "Hf81": 1.13, "Cl82": -0.27, "mean of all atoms": 0.03}, "gap_eV": {"r²SCAN+rVV10": 1.39, "HSE06-D3(BJ)": 1.79}, "dipole_e_Å": -0.29}, {"state": "the path's start", "is": "a minimum", "energy_eV": -0.51, "lengths_Å": {"Ge50–Cl82": 3.88, "Hf81–H74": 2.25, "Ge50–H74": 1.57, "Hf81–Cl82": 2.33}}, {"state": "the saddle", "is": "a saddle", "energy_eV": 0.68, "lengths_Å": {"Ge50–Cl82": 2.43, "Hf81–H74": 1.88, "Ge50–H74": 2.09, "Hf81–Cl82": 2.57}, "angles_deg": {"H74–Ge50–Cl82": 71, "Hf81–Cl82–Ge50": 85, "Ge50–H74–Hf81": 116, "Cl82–Hf81–H74": 71}, "imaginary_wavenumber_per_cm": 55, "stiff_vibrations_per_cm": [1539, 2075], "bonded_neighbours_Å": {"Ge50": "Cl82 2.43, Ge42 2.44, Ge47 2.48, Ge53 2.54", "H74": "Hf81 1.88", "Hf81": "H74 1.88, Cl85 2.32, Cl83 2.33, Cl84 2.33, Cl82 2.57", "Cl82": "Ge50 2.43, Hf81 2.57"}, "loewdin_charges_e": {"Ge50": 0.27, "H74": -0.23, "Hf81": 1.09, "Cl82": -0.23, "mean of all atoms": 0.03}, "gap_eV": {"r²SCAN+rVV10": 1.35, "HSE06-D3(BJ)": 1.75}, "dipole_e_Å": -0.59}, {"state": "the path's end", "is": "a minimum", "energy_eV": 0.54, "lengths_Å": {"Ge50–Cl82": 2.28, "Hf81–H74": 1.85, "Ge50–H74": 2.87, "Hf81–Cl82": 2.72}, "stiff_vibrations_per_cm": [1613, 1987], "bonded_neighbours_Å": {"Ge50": "Cl82 2.28, Ge47 2.44, Ge42 2.44, Ge53 2.50", "H74": "Hf81 1.85", "Hf81": "H74 1.85, Cl85 2.31, Cl83 2.33, Cl84 2.36, Cl82 2.72, Ge53 3.43", "Cl82": "Ge50 2.28, Hf81 2.72"}, "loewdin_charges_e": {"Ge50": 0.28, "H74": -0.3, "Hf81": 1.07, "Cl82": -0.18, "mean of all atoms": 0.03}, "gap_eV": {"r²SCAN+rVV10": 1.43, "HSE06-D3(BJ)": 1.83}, "dipole_e_Å": -0.72, "other_bonds_since_the_reactants": "Ge53–Hf81 formed"}, {"state": "the surface after the step", "is": "a minimum", "lengths_Å": {"Ge50–Cl82": 2.19}, "stiff_vibrations_per_cm": [2064], "bonded_neighbours_Å": {"Ge50": "Cl82 2.19, Ge42 2.45, Ge47 2.45, Ge53 2.51", "Cl82": "Ge50 2.19"}, "loewdin_charges_e": {"Ge50": 0.31, "Cl82": -0.27, "mean of all atoms": 0.03}, "gap_eV": {"r²SCAN+rVV10": 1.4, "HSE06-D3(BJ)": 1.79}, "band_edges_from_the_vacuum_eV": {"r²SCAN+rVV10": {"highest_filled": -5.23, "lowest_empty": -3.83}, "HSE06-D3(BJ)": {"highest_filled": -5.42, "lowest_empty": -3.62}}, "dipole_e_Å": -0.23}, {"state": "the leaving gas", "is": "a molecule of HfHCl₃", "lengths_Å": {"Hf81–H74": 1.81}, "stiff_vibrations_per_cm": [1803], "bonded_neighbours_Å": {"H74": "Hf81 1.81", "Hf81": "H74 1.81, Cl85 2.30, Cl83 2.30, Cl84 2.30"}, "loewdin_charges_e": {"H74": -0.25, "Hf81": 1.19, "mean of all atoms": 0.04}, "homo_lumo_gap_eV": {"r²SCAN+rVV10": 5.35, "HSE06-D3(BJ)": 6.31}}]}, "structures": {"about": "Positions in Å of the reacting groups and the atoms that hold them, with the vacuum along +z. The slab is periodic in its plane, so two bonded atoms may be printed a cell apart. The minima and saddles are r²SCAN+rVV10's.", "the path's start": "Ge42 7.13 6.98 13.99; Ge47 10.00 9.84 14.01; Ge50 9.05 7.92 15.18; Ge53 10.80 6.15 15.25; H74 8.63 8.28 16.65; Hf81 8.89 9.31 18.63; Cl82 8.38 11.13 17.26; Cl83 7.19 7.76 18.92; Cl84 11.03 8.47 18.36; Cl85 9.01 10.30 20.71", "the saddle": "Ge42 7.08 6.95 13.97; Ge47 9.99 9.83 13.99; Ge50 8.99 7.89 15.17; Ge53 10.85 6.17 15.25; H74 8.33 6.65 16.72; Hf81 8.72 7.23 18.46; Cl82 8.20 9.28 17.01; Cl83 9.00 4.96 18.92; Cl84 10.84 8.07 18.93; Cl85 7.01 7.78 19.92", "the path's end": "Ge42 7.10 6.95 13.99; Ge47 10.01 9.88 13.98; Ge50 9.04 7.94 15.10; Ge53 10.80 6.17 15.20; H74 8.69 5.73 16.89; Hf81 9.58 6.34 18.40; Cl82 8.46 8.51 17.22; Cl83 10.41 4.22 18.85; Cl84 11.44 7.76 18.68; Cl85 7.99 6.59 20.06"}, "run_times": ["search for the step's paths with the learned potential PET-MAD and D3(BJ) (85 atoms): 815 s on 16 vCPUs (Intel Xeon).", "first guesses at the step's saddles with the learned potential PET-MAD and D3(BJ) (85 atoms): 251 s on 16 vCPUs (AMD EPYC).", "searches for saddles and their ends with a learned potential, and not DFT, 3 runs (85 atoms): 17 to 69 s each on one shared H100.", "turning groups about their bonds, with no energies: 2 s on 4 vCPUs (Intel Xeon).", "relaxations with a learned potential, and not DFT, 2 runs (80 to 85 atoms): 14 to 19 s each on one shared H100.", "checks of the proposed structures with the learned potential PET-MAD and D3(BJ), 2 runs (85 atoms): 19 to 82 s each on 8 vCPUs (AMD EPYC, Intel Xeon).", "r²SCAN+rVV10 relaxation in our DFT code, with the learned potential PET-MAD choosing the steps, 8 runs (80 to 85 atoms): 43 to 302 s each on 16 vCPUs (AMD EPYC, Intel Xeon).", "r²SCAN+rVV10 single point in our DFT code, with a search for lower electronic states, 11 runs (80 to 85 atoms): 145 to 386 s each on 16 vCPUs (AMD EPYC, Intel Xeon).", "r²SCAN+rVV10 relaxation of a molecule in our DFT code, with the learned potential PET-MAD choosing the steps, 2 runs (5 atoms): 16 to 34 s each on 8 vCPUs (AMD EPYC).", "r²SCAN+rVV10 single point of a molecule in our DFT code, with a search for lower electronic states, 2 runs (5 atoms): 28 to 56 s each on 8 vCPUs (AMD EPYC).", "r²SCAN+rVV10 search for saddles and their ends in our DFT code, with the learned potential PET-MAD choosing the steps (85 atoms): 1,414 s on 16 vCPUs (AMD EPYC).", "search for the lowest product with the learned potential PET-MAD and D3(BJ) (85 atoms): 105 s on 16 vCPUs (Intel Xeon).", "rev-vdW-DF2 single point of a molecule in our DFT code, with a search for lower electronic states, 2 runs (5 atoms): 20 to 48 s each on 8 vCPUs (AMD EPYC).", "RPBE single point of a molecule in our DFT code, with a search for lower electronic states, 2 runs (5 atoms): 10 to 30 s each on 8 vCPUs (AMD EPYC).", "HSE06-D3(BJ) single point of a molecule in our DFT code, with a search for lower electronic states, 2 runs (5 atoms): 24 to 64 s each on 8 vCPUs (AMD EPYC).", "ωB97M-V single point of a molecule in our DFT code, with a search for lower electronic states, 2 runs (5 atoms): 48 to 49 s each on 8 vCPUs (AMD EPYC).", "rev-vdW-DF2 single point in our DFT code, with a search for lower electronic states (80 atoms): 61 s on 16 vCPUs (AMD EPYC).", "RPBE single point in our DFT code, with a search for lower electronic states (80 atoms): 61 s on 16 vCPUs (AMD EPYC).", "HSE06-D3(BJ) single point in our DFT code, with a search for lower electronic states (80 atoms): 19 s on one H200.", "ωB97M-V single point in our DFT code, with a search for lower electronic states (80 atoms): 48 s on one H200.", "rev-vdW-DF2 single points on 4 structures in our DFT code, with a search for lower electronic states (85 atoms): 648 s on 16 vCPUs (AMD EPYC).", "RPBE single points on 4 structures in our DFT code, with a search for lower electronic states (85 atoms): 392 s on 16 vCPUs (AMD EPYC).", "HSE06-D3(BJ) single points on 4 structures in our DFT code, with a search for lower electronic states (85 atoms): 74 s on one H200.", "ωB97M-V single points on 4 structures in our DFT code, with a search for lower electronic states (85 atoms): 207 s on one H200.", "r²SCAN+rVV10 force constants by finite differences in our DFT code, 5 runs (80 to 85 atoms): 410 to 1,230 s each on 16 vCPUs (AMD EPYC).", "r²SCAN+rVV10 force constants by finite differences in our DFT code, 2 runs (5 atoms): 78 to 83 s each on 8 vCPUs (AMD EPYC)."]}